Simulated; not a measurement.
{"formula": "AlTeBr", "space_group": "C2/m", "property": "effective masses", "method": {"name": "r²SCAN+rVV10 without spin–orbit coupling or phonons, as the bare bands' conductivity masses, averaged over each edge's carriers at 300 K", "program": "The DFT code and BoltzTraP2 26.3.1", "known_error": "In our tests against HSE06 with spin–orbit coupling, r²SCAN's mean masses were 8% off for the electrons of 12 semiconductors and 13% off for the holes of nine, which were mostly too light."}, "notes": ["A carrier's mass is the harmonic mean over directions.", "The distance to the next band is the least at one k-point, among the states within 0.1 eV of the edge.", "Spin–orbit coupling on its heavy atoms can change the masses markedly.", "Coordinates of k are in the reciprocal axes of the conventional cell.", "The remaining notes are on the crystal's structure and ground state.", "The gap in r²SCAN+rVV10 is typically 20 to 30% too narrow, by our tests.", "With spin–orbit coupling a gap in r²SCAN+rVV10 is usually too narrow, so it needn't be nearer the real one than the gap without."], "caution": "Some of these results are doubtful; see the notes after them.", "structure": {"cell": {"a": 15.262, "b": 4.056, "c": 6.439, "beta": 93.24}, "sites": [["Al", "4i", 0.1672, 0, 0.0401], ["Te", "4i", 0.3289, 0, 0.2245], ["Br", "4i", 0.0613, 0, 0.2737]], "relaxed_in": "r²SCAN+rVV10", "starting_structure": "a calculated one from the Open Quantum Materials Database"}, "values": {"electron_mass_mₑ": 0.36, "electron_masses_by_direction_mₑ": {"along b": 0.14, "at 20° from c": 0.93, "at 20° from the normal to the bc plane": 5.2}, "electron_density_of_states_mass_mₑ": 0.85, "effective_density_of_conduction_states_at_300_K_per_cm3": 2e+19, "conduction_bottom_at": "zone-boundary point k = (0, 0, 0.5)", "distance_to_the_next_conduction_band_eV": 1.25, "hole_mass_mₑ": 0.91, "hole_masses_by_direction_mₑ": {"along b": 0.44, "at 22° from [101]": 1.4, "at 22° from [10−1]": 3.1}, "hole_density_of_states_mass_mₑ": 1.6, "effective_density_of_valence_states_at_300_K_per_cm3": 4.9e+19, "valence_top_at": "Γ", "distance_to_the_next_valence_band_eV": 0.02}, "ground_state": {"method": "r²SCAN+rVV10", "program": "dft", "energy_above_hull_meV_per_atom": 17, "magnetic_order": "none"}, "notes_on_the_results": {"notes": ["A check of the slopes at some points suggests that the interpolation makes the holes about 10% too heavy.", "The remaining notes are on the crystal's structure and ground state.", "The crystal's relaxation moved far from the starting structure.", "The crystal lies 17 meV per atom above another structure of this formula, one from Alexandria in space group Pnnm."]}, "run_times": {"this_property": ["r²SCAN+rVV10 single point with band energies (6 atoms, 48 k-points, bands at 82 k-points): 8 s on 4 vCPUs (AMD EPYC).", "r²SCAN+rVV10 single point with band energies, 4 runs (6 atoms, 48 k-points): from 5 s (bands at 258 k-points) to 10 s (bands at 320 k-points) on 16 vCPUs, summing to 29 s.", "BoltzTraP2, band interpolation and Boltzmann transport (6 atoms, 3 bands, 574 irreducible k-points): 5 s on 4 vCPUs (Intel Xeon).", "Together these used 8.6 vCPU-minutes."]}}